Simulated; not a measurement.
{"subject": "InGaZnO₄ with Tl on 25% of the Zn sites (3.1×10²¹ cm⁻³)", "series": ["Dopants on 25% of the Zn sites of InGaZnO₄ (3.1×10²¹ cm⁻³)", "Tl on Zn in InGaZnO₄"], "host": {"name": "InGaZnO₄", "space_group": "R3m", "conventional_vectors_ang": {"a": [-1.655, 2.867, 0.0], "b": [3.311, 0.0, 0.0], "c": [0.0, 0.0, -25.765]}, "about": "Its lattice was relaxed beforehand in our DFT code, with r²SCAN. It's a crystal with its Ga and Zn in separate layers. Real IGZO has those mixed, and in transistors is mostly amorphous.", "conduction_edge_at": "Γ", "valence_edge_at": "0.33 of the way from Γ to Z"}, "cell": {"about": "One neutral dopant in a periodic cell with the undoped lattice, so the dopants form an ordered array, all of them substitutional, with no pairs, clusters or compensating defects. It doesn't show whether so much can be dissolved, or how much of it would be active in a real sample. In particular, one neutral dopant can't form a negative DX centre by taking another's electron.", "formula": "Zn3In4Ga4O16Tl", "nearest_dopants_apart_ang": 6.6, "vectors_ang": [[-3.311, 5.734, 0.0], [6.621, 0.0, 0.0], [0.0, -3.823, -8.588]]}, "structure": {"method": "r²SCAN in VASP 6.6.1 (our patched build), on a k-mesh of 4×4×4, shifted off Γ, with our own optimiser. PBEsol first relaxed 6 starts with no symmetry in a cell of 63 atoms: the dopant on its site, with its neighbours moved out or in, with a bond broken in either of two ways, and shaken. r²SCAN then relaxed the lowest few there, each with the symmetry that it nearly had, and the best once more with no symmetry and a bond stretched. The lowest, and up to three others that might be lower at this concentration, were then relaxed in this cell. A form with less symmetry is taken only if it's lower by about 0.03 eV. In r²SCAN, a dopant whose valence differs from the replaced atom's began with a moment, and unless one is given lost it, or was lower without it. A hybrid's own relaxation, which wasn't run, might trap a carrier that this leaves free.", "site": "Zn site, beside 4 O", "point_group": "3m", "keeps_the_site's_symmetry": true, "dopant's_move_ang": 0.06, "bonds_ang": ["O 2.160", "O 2.203", "O 2.203", "O 2.203"], "the_replaced_atom's_bonds_ang": ["O 1.969", "O 1.993", "O 1.993", "O 1.993"], "atoms_near_the_dopant_ang": ["Tl 0.000 0.000 0.000", "O 0.000 0.000 -2.160", "O 1.808 -1.044 0.705", "O -1.808 -1.044 0.705", "O 0.000 2.087 0.705", "O 0.000 0.000 2.514", "Ga 1.668 -0.963 2.640", "Ga -1.668 -0.963 2.640", "Ga 0.000 1.926 2.640"]}, "lattice_strain": {"method": "r²SCAN in VASP 6.6.1 (our patched build): the doped cell's stress, less the undoped cell's and corrected for the plane waves' cutoff and the forces left on its atoms, over the host's stiffness. This is the strain that would free the cell, to first order, averaged over the dopant's orientations. It includes the free carriers' own effect. The bands below are at the undoped lattice, and the gap's further change is the undoped host's under this strain, in r²SCAN.", "known_error": "Against measured lattices, for 17 dopants in Si, Ge, diamond, GaAs, GaSb and two oxides, the median error in the strain over the dopants' density was 0.25 Å³, or 9%, with every sign right, which passed our check. In those oxides, Nb's in SrTiO₃ was 1% too large, and Sn's in In₂O₃ 37% too small. It has no layered host.", "mean_linear_strain_percent": 1.339, "by_axis_percent": {"across c": 0.666, "along c": 2.683}, "linear_strain_over_the_dopants'_density_ang3": 4.37, "gap's_further_change_eV": -0.189}, "bands": {"method": "Each method is a self-consistent run in VASP 6.6.1 (our patched build) on the structure above, with a Gaussian smearing of 0.08 eV and no spin–orbit coupling. Our own script unfolds its orbitals by projecting them on the host's Bloch states. A doped cell's band edge is where most of the weight of the host's edge state has gone, so the dopant's own states may lie in the gap beyond it. Where the dopant splits degenerate states, an edge or valley is the mean of those that fold onto one k-point of the cell. Changes are from the same cell with no dopant, and an edge's own shift is against the mean potential at the cores of the host's atoms beyond the dopant's neighbours. A share on an atom is that of the weight within all the atoms' spheres. Carriers count as free where over half of their orbital (or 35%, if that gives a whole number of them) lies on the host's few states nearest the edge, or nearly all on its nearest dozen, and the edge itself holds some. Two filled orbitals that share one such state evenly count as one. The plane waves reach 430 eV, with the PAW files Ga_d_GW, In_d_GW, O_GW, Tl_d_GW and Zn_GW. Levels are from the doped cell's valence edge, and their ranges are over the k-points that were run. The dopant's own are the states with over a quarter of their weight on it, within the energies that were looked at. For these levels, an edge that isn't well defined is taken as the undoped cell's, aligned by the potential at the cores, or, in a cell with no free carriers or partly filled band, as its lowest empty level, if that is higher.", "known_error": "Which of a dopant's carriers are bound, and its own levels, weren't checked against measurements, and one dopant in a cell can't be a mixture of charge states. Mo on 6.25% of In₂O₃'s In sites has no free electrons here in HSE06, though measured Mo-doped films have 2 to 5×10²⁰ cm⁻³. In our tests on F in ZnO and Al in Si, a cutoff of 620 eV with finer grids moved the meta-GGAs' change of gap, Fermi level and mass by at most 1%. For Al in 54 atoms of Si, a finer k-mesh moved HSE06's by 3%, 1% and under 1%. The array's shape matters. For 147 dopants in two shapes of cell, scaled to one concentration, r²SCAN's change of gap differed by a median of 0.012 eV (28% of it), and for one in ten by over 0.04 eV, or more than its own size. ", "HSE06, a screened hybrid": {"k_mesh": "3×3×3, through Γ", "spin": "It was started with a moment, and the array's moments are all parallel. An edge's level is the two spins' mean.", "outcome": "The dopant mixes so strongly with the host's conduction band that its electrons are neither clearly free nor clearly bound, so they are given no number, Fermi level or mass.", "moment_bohr_magnetons": {"in_the_dopant's_sphere": 0.23, "in_its_neighbours'": 0.32}, "undoped_gap_eV": 2.996, "conduction_edge": {"note": "It isn't well defined, since the dopant spreads its weight over levels that lie well apart.", "split_in_the_majority_spin_between": [{"shift_eV": -1.113, "weight_percent": 77}, {"shift_eV": 1.731, "weight_percent": 21}]}, "valence_edge": {"shift_eV": -0.188, "weight_kept_percent": 81, "on_the_dopant_percent": 2.9, "minority_spin_over_majority_eV": 0.123}}, "r²SCAN, a meta-GGA": {"k_mesh": "6×6×6, shifted off Γ", "spin": "It was started with a moment, and lost it.", "outcome": "The dopant mixes so strongly with the host's conduction band that its electrons are neither clearly free nor clearly bound, so they are given no number, Fermi level or mass.", "undoped_gap_eV": 1.748, "gap_change_eV": -0.324, "conduction_edge": {"shift_eV": -0.596, "weight_kept_percent": 85, "on_the_dopant_percent": 17.0, "split_between": [{"shift_eV": -0.596, "weight_percent": 85}, {"shift_eV": 1.897, "weight_percent": 13}]}, "valence_edge": {"shift_eV": -0.272, "weight_kept_percent": 86, "on_the_dopant_percent": 2.1}, "dopant's_own_levels": [{"shell": "s", "lies": "in the conduction band", "mean_eV": 2.95, "range_eV": [2.36, 3.2], "filled_percent": 34, "on_the_dopant_percent": 34}], "energies_looked_at_eV": [-1.2, 4.9], "notes": ["It may also have a state with a moment, as another method does. Their energies weren't compared."]}, "TASK, a meta-GGA made for band gaps": {"k_mesh": "6×6×6, shifted off Γ", "spin": "It was started with a moment, and the array's moments are all parallel. An edge's level is the two spins' mean.", "outcome": "The dopant mixes so strongly with the host's conduction band that its electrons are neither clearly free nor clearly bound, so they are given no number, Fermi level or mass.", "undoped_gap_eV": 2.669, "conduction_edge": {"note": "It isn't well defined, since the dopant spreads its weight over levels that lie well apart.", "split_in_the_majority_spin_between": [{"shift_eV": -1.003, "weight_percent": 72}, {"shift_eV": 1.434, "weight_percent": 26}]}, "valence_edge": {"shift_eV": -0.22, "weight_kept_percent": 87, "on_the_dopant_percent": 2.4, "minority_spin_over_majority_eV": 0.069}, "dopant's_own_levels": [{"shell": "s", "lies": "in the conduction band", "spin": "majority", "mean_eV": 2.96, "range_eV": [2.23, 3.24], "filled_percent": 72, "on_the_dopant_percent": 38}, {"shell": "s", "lies": "in the conduction band", "spin": "minority", "mean_eV": 3.39, "range_eV": [2.52, 3.69], "filled_percent": 18, "on_the_dopant_percent": 38}], "energies_looked_at_eV": [-1.2, 6.4]}, "LAK, a meta-GGA made for gaps and bonding": {"k_mesh": "6×6×6, shifted off Γ", "spin": "It was started with a moment, and lost it.", "outcome": "The dopant mixes so strongly with the host's conduction band that its electrons are neither clearly free nor clearly bound, so they are given no number, Fermi level or mass.", "undoped_gap_eV": 1.981, "conduction_edge": {"note": "It isn't well defined, since the dopant spreads its weight over levels that lie well apart.", "split_between": [{"shift_eV": -0.63, "weight_percent": 83}, {"shift_eV": 1.845, "weight_percent": 15}]}, "valence_edge": {"shift_eV": -0.27, "weight_kept_percent": 87, "on_the_dopant_percent": 2.1}, "dopant's_own_levels": [{"shell": "s", "lies": "in the conduction band", "mean_eV": 3.03, "range_eV": [2.46, 3.31], "filled_percent": 39, "on_the_dopant_percent": 36}], "energies_looked_at_eV": [-1.2, 5.8], "notes": ["It may also have a state with a moment, as another method does. Their energies weren't compared."]}}, "run_times": ["PBEsol relaxation of a doped cell in VASP, 6 runs (63 atoms): 272 to 490 s each on 8 vCPUs (AMD EPYC, Intel Xeon).", "r²SCAN relaxation of a doped cell in VASP, 2 runs (63 atoms): 4,179 to 4,621 s each on 32 vCPUs (AMD EPYC).", "r²SCAN relaxation of a doped cell in VASP (28 atoms): 1,019 s on 8 vCPUs (Intel Xeon).", "r²SCAN bands of the doped cell in VASP, 2 runs (28 atoms): 564 to 1,329 s each on 16 vCPUs (AMD EPYC).", "r²SCAN relaxation of a doped cell in VASP (28 atoms): 263 s on 16 vCPUs (AMD EPYC).", "r²SCAN stress of the doped cell in VASP (28 atoms): 1,876 s on 16 vCPUs (AMD EPYC).", "r²SCAN stress of the undoped cell in VASP (28 atoms): 1,023 s on 16 vCPUs (AMD EPYC).", "r²SCAN bands of the undoped cell in VASP (28 atoms): 681 s on 16 vCPUs (AMD EPYC).", "r²SCAN bands of the undoped cell with carriers in a uniform background in VASP (28 atoms): 618 s on 16 vCPUs (AMD EPYC).", "TASK bands of the doped cell in VASP (28 atoms): 1,495 s on 16 vCPUs (AMD EPYC).", "TASK bands of the undoped cell in VASP (28 atoms): 916 s on 16 vCPUs (AMD EPYC).", "LAK bands of the doped cell in VASP (28 atoms): 913 s on 16 vCPUs (Intel Xeon).", "LAK bands of the undoped cell in VASP (28 atoms): 643 s on 16 vCPUs (AMD EPYC).", "LAK bands of the undoped cell with carriers in a uniform background in VASP (28 atoms): 654 s on 16 vCPUs (AMD EPYC).", "HSE06 bands of the doped cell in VASP (28 atoms): 5,180 s on 32 vCPUs (AMD EPYC).", "HSE06 bands of the undoped cell in VASP (28 atoms): 2,366 s on 32 vCPUs (AMD EPYC).", "HSE06 bands of the undoped cell with carriers in a uniform background in VASP (28 atoms): 2,464 s on 32 vCPUs (AMD EPYC)."]}